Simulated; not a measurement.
{"formula": "Ba2NF", "space_group": "R3m", "property": "relaxed structure and formation energy", "method": {"name": "r²SCAN", "program": "dft", "known_error": "On compounds other than oxides and halides in our tests, it missed measured formation enthalpies by 0.06 eV per atom and volumes by 1.6% on average. Its competing phases and elements may have used any of our builds. Put on one zero, their energies agreed within 0.13 meV per atom in nine of ten, but about one magnetic run in fifty ended in another state."}, "notes": ["A learned potential took the relaxation's first steps, and DFT finished it. No distortion of lower symmetry was looked for, except any that an order of spins or orbitals brings, so the crystal may be unstable against one.", "The hull is built from a list of measured and predicted phases of these elements, in the same method. Most of those were relaxed by a learned potential and then loosely by DFT, which in a few left the potential's cell as it was.", "A label such as Ba1 counts that element's sites, in the structure's order.", "The formation energy is relative to bcc Ba, N₂ molecules and F₂ molecules.", "The gap in r²SCAN is typically 20 to 30% too narrow, by our tests."], "structure": {"cell": {"a": 3.907, "c": 20.638}, "sites": [["Ba", "3a", 0, 0, 0], ["Ba", "3a", 0, 0, 0.185], ["N", "3a", 0, 0, 0.5924], ["F", "3a", 0, 0, 0.7609]], "relaxed_in": "r²SCAN", "before_relaxation": {"source": "a calculated one from the Alexandria database", "space_group": "Cm", "cell": {"a": 6.868, "b": 3.974, "c": 7.326, "beta": 107.5}, "sites": [["Ba", "2a", 0, 0, 0], ["Ba", "2a", 0.1939, 0, 0.5597], ["N", "2a", 0.5951, 0, 0.7808], ["F", "2a", 0.766, 0, 0.2893]]}}, "values": {"formation_energy_eV_per_atom": -1.945, "energy_above_hull_meV_per_atom": 20, "cohesive_energy_eV_per_atom": 4.38, "band_gap_eV": 1.73, "gap_is_direct": false, "least_direct_gap_eV": 1.81, "density_g_per_cm3": 5.62, "volume_Å3_per_atom": 22.73, "magnetic_order": "none", "dimensions_of_bonding": 3, "is_polar": true, "nearest_neighbours_Å": {"Ba–N": 2.73, "Ba–F": 2.93}, "neighbours": {"Ba1": "3 N at 2.73 Å and 3 F at 2.98 Å [BaN₃F₃ trigonal prism]", "Ba2": "3 N at 2.73 Å and 3 F at 2.93 Å [BaN₃F₃ octahedron, angles 84 to 92°]", "N": "6 Ba at 2.73 Å", "F": "6 Ba (3 at 2.93 and 3 at 2.98 Å)"}, "shortest_distances_of_other_pairs_Å": {"Ba–Ba": 3.8}, "lowest_mixture_of_other_formulas": [{"formula": "Ba12N7", "space_group": "P2/m", "share_of_atoms": 0.559, "formation_energy_eV_per_atom": -0.624, "structure_is_from": "our own calculations"}, {"formula": "BaF2", "space_group": "Fm-3m", "share_of_atoms": 0.375, "formation_energy_eV_per_atom": -4.183, "structure_is_from": "the Materials Project"}, {"formula": "BaN2", "space_group": "C2/c", "share_of_atoms": 0.066, "formation_energy_eV_per_atom": -0.68, "structure_is_from": "the Materials Project"}], "energy_above_that_mixture_meV_per_atom": 17}, "notes_on_the_results": {"notes": ["The crystal's relaxation began in space group Cm with 4 atoms in the primitive cell, and ended within 0.03 Å of the higher symmetry of space group R3m.", "Through its 3 N and 3 F, each Ba shares a face with 1 Ba, edges with 9 Ba, and corners with 9 Ba (Ba–N/F–Ba 135 to 180°).", "The crystal lies 20 meV per atom above another structure of this formula, one from the Materials Project in space group R-3m. That structure has a formation energy of −1.965 eV per atom and 23.0 Å³ per atom, and is listed with 4 atoms in its primitive cell. On its own mesh of k-points, that structure's gap is 1.2 eV in r²SCAN. The Materials Project or the COD lists a sample in that space group.", "No moments survive from a start with parallel spins.", "The band gap is indirect, from a point near k = (0.33, 0.35, 0.5) to the zone-boundary point k = (0, 0.5, 1). The least direct gap lies at the zone-boundary point k = (0, 0.5, 1). Here k is in the reciprocal axes of the conventional cell."]}, "run_times": {"relaxation_and_ground_state": ["The learned potential PET-MAD, first guess at the structure, which DFT may not use (4 atoms): 8 s on 4 vCPUs (AMD EPYC).", "r²SCAN single point (4 atoms, 108 k-points, spin-polarised): 8 s on 4 vCPUs (AMD EPYC).", "r²SCAN relaxation (4 atoms, 108 k-points, 8 steps): 12 s on 4 vCPUs (AMD EPYC).", "r²SCAN relaxation (4 atoms, 500 k-points, 2 steps): 6 s on 16 vCPUs (AMD EPYC).", "r²SCAN single point with band energies, 2 runs (4 atoms, 96 k-points): 6 s (bands at 20 k-points) and 8 s (bands at 165 k-points) on 4 vCPUs (AMD EPYC).", "Together these used 4.4 vCPU-minutes."]}}